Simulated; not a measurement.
{"series": "the passivants of one O vacancy (at O227, a vacancy of O) in a stack of amorphous HfO₂ on amorphous In₃GaZn₂O₈, by the passivant", "what_changes": "the passivant", "about": "These values are gathered from the members' own records, and the series may have further members that aren't given here. A pair of members is compared in the methods that have both. The methods disagree on it if two put it in opposite orders, each by more than any stated margin, and it's otherwise too close to tell if one is within that margin. Signs are counted likewise. A percentage is null where the mean size is within the margin. Agreement between methods doesn't show that they're right.", "quantities": [{"quantity": "the binding energy against the free atoms or radicals, in eV, with the Fermi level at mid-gap in amorphous In₃GaZn₂O₈", "methods_and_checks": ["Plane-wave PAW DFT, with waves that fade out about a cutoff of 510 eV and end at 561, the one k-point (¼, ¼, ¼) and 0.01 eV of Gaussian smearing. The meta-GGA r²SCAN and the screened hybrid HSE06 each relaxed all the atoms, at a fixed lattice. The learned potential PET-MAD proposed the forms. Each defect is in its lowest held charge, and a group such as OH is whole unless a note says otherwise. A layer's band edges are calculated apart, in the same functional on a k-mesh, and lined up by the potential at its inner atoms. They are the bulk material's, and lack a thin layer's confinement, though a monolayer's are those of the lone sheet. A crystal's have r²SCAN's shift from spin–orbit coupling, which nothing else has, and a glass's lie in the tails of its bands. Against 10 measured activation energies of H₂'s reaction with dangling bonds and of the H's loss, with zero-point terms, HSE06 was 0.35 eV off on average (16% of their size). That missed our marks, but beat predicting no change between like cases. The others' mean misses were: HISS 0.36 eV (17%), r²SCAN 0.39 eV (18%). At the Si and Ge of a channel, its barriers counted from H₂ in the gas were on average 0.33 eV too low (21%), and its energies to free an H atom 0.48 eV too high (18%). Some of the measured barriers count from H₂ dissolved in the oxide, which could move that first error by 0.1 eV (6%) either way. Those are all in Si, SiGe, SiC or SiO₂, and no other material's, passivant's or step's energy was checked. r²SCAN's anharmonic X–H stretches were on average 2.6% from 12 measured ones, some of them on free surfaces. That failed our check, as it did no better between like cases than predicting no change. Against 10 measured levels of dangling bonds at Si and SiC under SiO₂, HSE06 was 0.58 eV off on average (28% of the gap). That failed our check, as it did no better between like cases than predicting no change. On Si its +1/0 levels were on average 0.31 eV too low (28%), and its 0/−1 levels 0.13 eV too high (12%). On SiC those of a C adatom over a second-layer C, which may not be the measured centre, were 2.01 eV too high (62%). Against 46 measured levels of main-group defects in bulk crystals, placed in the middle of such stacks' channels, HSE06 gave a value for 43, and was 0.13 eV off on average (7% of the gap). That missed our marks, but beat predicting no change between like cases. Against 24 measured levels of transition metals placed likewise, HSE06 was 0.18 eV off on average (13% of the gap). That passed our check. Against 9 measured levels in insulators, which are less surely assigned, HSE06 gave a value for 7, and was 0.54 eV off on average (8% of the insulator's calculated gap), mostly too low. That missed our marks, but beat predicting no change between like cases. Against 36 measured valence offsets at insulators, HSE06 was 0.73 eV off on average (36% of their size), mostly too low. That missed our marks, but beat predicting no change between like cases. HSE06's isotropic hyperfine couplings were a median of 22% from 9 measured ones. That missed our marks, but beat predicting no change between like cases."], "members": [{"member": "2 F", "note": "At mid-gap HSE06 has the charge +2 when bare, and 0 with the passivant. Bare: In HSE06's charge +2 the atoms that have moved or rebonded reach nearly or right across the cell, so that form may need its own periodic images. Bare: In HSE06's charge +2 the stack has rebonded well beyond the defect, and an atom over 5 Å away has moved by over 1 Å. Its energy and levels include that rearrangement.", "HSE06": 6.49, "HISS": 6.84, "r²SCAN": 7.82}, {"member": "2 H", "note": "At mid-gap HSE06 has the charge +2 when bare, and +4 with the passivant. Bare: In HSE06's charge +2 the atoms that have moved or rebonded reach nearly or right across the cell, so that form may need its own periodic images. In HSE06's charge +4 the passivant has left the vacancy's neighbours, and bonds only to O251 and O85. That charge's energies and levels are those of the open vacancy with the passivant beside it. Bare: In HSE06's charge +2 the stack has rebonded well beyond the defect, and an atom over 5 Å away has moved by over 1 Å. Its energy and levels include that rearrangement. With the passivant: In HSE06's charge +4 the stack has rebonded well beyond the defect, and an atom over 5 Å away has moved by over 1 Å. Its energy and levels include that rearrangement.", "HSE06": 6.85, "HISS": 6.95, "r²SCAN": 6.22}, {"member": "F", "note": "At mid-gap HSE06 has the charge +2 when bare, and +1 with the passivant. Bare: In HSE06's charge +2 the atoms that have moved or rebonded reach nearly or right across the cell, so that form may need its own periodic images. Bare: In HSE06's charge +2 the stack has rebonded well beyond the defect, and an atom over 5 Å away has moved by over 1 Å. Its energy and levels include that rearrangement.", "HSE06": 3.58, "HISS": 3.85, "r²SCAN": 4.24}, {"member": "H", "note": "At mid-gap HSE06 has the charge +2 when bare, and +3 with the passivant. Bare: In HSE06's charge +2 the atoms that have moved or rebonded reach nearly or right across the cell, so that form may need its own periodic images. In HSE06's charge +3 the passivant has left the vacancy's neighbours, and bonds only to O95. That charge's energies and levels are those of the open vacancy with the passivant beside it. Bare: In HSE06's charge +2 the stack has rebonded well beyond the defect, and an atom over 5 Å away has moved by over 1 Å. Its energy and levels include that rearrangement. With the passivant: In HSE06's charge +3 the stack has rebonded well beyond the defect, and an atom over 5 Å away has moved by over 1 Å. Its energy and levels include that rearrangement.", "HSE06": 3.81, "HISS": 3.83, "r²SCAN": 3.53}, {"member": "N", "note": "At mid-gap HSE06 has the charge +2 when bare, and +4 with the passivant. Bare: In HSE06's charge +2 the atoms that have moved or rebonded reach nearly or right across the cell, so that form may need its own periodic images. In HSE06's charge +5 the passivant has left the vacancy's neighbours, and bonds only to O95 and O85. That charge's energies and levels are those of the open vacancy with the passivant beside it. Bare: In HSE06's charge +2 the stack has rebonded well beyond the defect, and an atom over 5 Å away has moved by over 1 Å. Its energy and levels include that rearrangement. With the passivant: In HSE06 these atoms have left their sites in the clean stack, by up to 1.6 Å: in charge +5, O95; in charge +4, N261 and O95; in charge +3, N261. The energies and levels of such a charge include that rearrangement. With the passivant: In HSE06's charge +5 and +4 the stack has rebonded well beyond the defect, and an atom over 5 Å away has moved by over 1 Å. Its energy and levels include that rearrangement. ", "r²SCAN": 1.6}]}, {"quantity": "the energy that passivation takes up, in eV, with atoms exchanged with their elements and the Fermi level at mid-gap in amorphous In₃GaZn₂O₈", "methods_and_checks": ["Plane-wave PAW DFT, with waves that fade out about a cutoff of 510 eV and end at 561, the one k-point (¼, ¼, ¼) and 0.01 eV of Gaussian smearing. The meta-GGA r²SCAN and the screened hybrid HSE06 each relaxed all the atoms, at a fixed lattice. The learned potential PET-MAD proposed the forms. Each defect is in its lowest held charge, and a group such as OH is whole unless a note says otherwise. A layer's band edges are calculated apart, in the same functional on a k-mesh, and lined up by the potential at its inner atoms. They are the bulk material's, and lack a thin layer's confinement, though a monolayer's are those of the lone sheet. A crystal's have r²SCAN's shift from spin–orbit coupling, which nothing else has, and a glass's lie in the tails of its bands. Against 10 measured activation energies of H₂'s reaction with dangling bonds and of the H's loss, with zero-point terms, HSE06 was 0.35 eV off on average (16% of their size). That missed our marks, but beat predicting no change between like cases. The others' mean misses were: HISS 0.36 eV (17%), r²SCAN 0.39 eV (18%). At the Si and Ge of a channel, its barriers counted from H₂ in the gas were on average 0.33 eV too low (21%), and its energies to free an H atom 0.48 eV too high (18%). Some of the measured barriers count from H₂ dissolved in the oxide, which could move that first error by 0.1 eV (6%) either way. Those are all in Si, SiGe, SiC or SiO₂, and no other material's, passivant's or step's energy was checked. r²SCAN's anharmonic X–H stretches were on average 2.6% from 12 measured ones, some of them on free surfaces. That failed our check, as it did no better between like cases than predicting no change. Against 10 measured levels of dangling bonds at Si and SiC under SiO₂, HSE06 was 0.58 eV off on average (28% of the gap). That failed our check, as it did no better between like cases than predicting no change. On Si its +1/0 levels were on average 0.31 eV too low (28%), and its 0/−1 levels 0.13 eV too high (12%). On SiC those of a C adatom over a second-layer C, which may not be the measured centre, were 2.01 eV too high (62%). Against 46 measured levels of main-group defects in bulk crystals, placed in the middle of such stacks' channels, HSE06 gave a value for 43, and was 0.13 eV off on average (7% of the gap). That missed our marks, but beat predicting no change between like cases. Against 24 measured levels of transition metals placed likewise, HSE06 was 0.18 eV off on average (13% of the gap). That passed our check. Against 9 measured levels in insulators, which are less surely assigned, HSE06 gave a value for 7, and was 0.54 eV off on average (8% of the insulator's calculated gap), mostly too low. That missed our marks, but beat predicting no change between like cases. Against 36 measured valence offsets at insulators, HSE06 was 0.73 eV off on average (36% of their size), mostly too low. That missed our marks, but beat predicting no change between like cases. HSE06's isotropic hyperfine couplings were a median of 22% from 9 measured ones. That missed our marks, but beat predicting no change between like cases."], "members": [{"member": "2 F", "note": "At mid-gap HSE06 has the charge +2 when bare, and 0 with the passivant. Bare: In HSE06's charge +2 the atoms that have moved or rebonded reach nearly or right across the cell, so that form may need its own periodic images. Bare: In HSE06's charge +2 the stack has rebonded well beyond the defect, and an atom over 5 Å away has moved by over 1 Å. Its energy and levels include that rearrangement.", "HSE06": -4.94, "HISS": -5.54, "r²SCAN": -6.11}, {"member": "2 H", "note": "At mid-gap HSE06 has the charge +2 when bare, and +4 with the passivant. Bare: In HSE06's charge +2 the atoms that have moved or rebonded reach nearly or right across the cell, so that form may need its own periodic images. In HSE06's charge +4 the passivant has left the vacancy's neighbours, and bonds only to O251 and O85. That charge's energies and levels are those of the open vacancy with the passivant beside it. Bare: In HSE06's charge +2 the stack has rebonded well beyond the defect, and an atom over 5 Å away has moved by over 1 Å. Its energy and levels include that rearrangement. With the passivant: In HSE06's charge +4 the stack has rebonded well beyond the defect, and an atom over 5 Å away has moved by over 1 Å. Its energy and levels include that rearrangement."}, {"member": "F", "note": "At mid-gap HSE06 has the charge +2 when bare, and +1 with the passivant. Bare: In HSE06's charge +2 the atoms that have moved or rebonded reach nearly or right across the cell, so that form may need its own periodic images. Bare: In HSE06's charge +2 the stack has rebonded well beyond the defect, and an atom over 5 Å away has moved by over 1 Å. Its energy and levels include that rearrangement.", "HSE06": -2.8, "HISS": -3.2, "r²SCAN": -3.39}, {"member": "H", "note": "At mid-gap HSE06 has the charge +2 when bare, and +3 with the passivant. Bare: In HSE06's charge +2 the atoms that have moved or rebonded reach nearly or right across the cell, so that form may need its own periodic images. In HSE06's charge +3 the passivant has left the vacancy's neighbours, and bonds only to O95. That charge's energies and levels are those of the open vacancy with the passivant beside it. Bare: In HSE06's charge +2 the stack has rebonded well beyond the defect, and an atom over 5 Å away has moved by over 1 Å. Its energy and levels include that rearrangement. With the passivant: In HSE06's charge +3 the stack has rebonded well beyond the defect, and an atom over 5 Å away has moved by over 1 Å. Its energy and levels include that rearrangement.", "HSE06": -1.54, "HISS": -1.57, "r²SCAN": -1.19}, {"member": "N", "note": "At mid-gap HSE06 has the charge +2 when bare, and +4 with the passivant. Bare: In HSE06's charge +2 the atoms that have moved or rebonded reach nearly or right across the cell, so that form may need its own periodic images. In HSE06's charge +5 the passivant has left the vacancy's neighbours, and bonds only to O95 and O85. That charge's energies and levels are those of the open vacancy with the passivant beside it. Bare: In HSE06's charge +2 the stack has rebonded well beyond the defect, and an atom over 5 Å away has moved by over 1 Å. Its energy and levels include that rearrangement. With the passivant: In HSE06 these atoms have left their sites in the clean stack, by up to 1.6 Å: in charge +5, O95; in charge +4, N261 and O95; in charge +3, N261. The energies and levels of such a charge include that rearrangement. With the passivant: In HSE06's charge +5 and +4 the stack has rebonded well beyond the defect, and an atom over 5 Å away has moved by over 1 Å. Its energy and levels include that rearrangement. ", "HSE06": 3.02, "HISS": 2.97, "r²SCAN": 3.19}]}]}